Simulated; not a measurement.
{"formula": "C9H18N2O3S", "space_group": "P-1", "property": "band gap", "method": {"name": "HSE06, without phonons or spin–orbit coupling, but for the values that name the coupling", "program": "dft", "known_error": "In our tests on crystals of molecules or rare-gas atoms, HSE06's gap was 2 to 4.6 eV narrower than our G₀W₀'s and 3.8 narrower than one measured band gap, though 0.3 above one edge of absorption."}, "notes": ["Coordinates of k are in the reciprocal axes of the conventional cell."], "caution": "The crystal's structure or ground state is in some doubt; see the notes after the results.", "values": {"band_gap_eV": 5.88, "gap_type": "indirect, but nearly direct", "valence_top_at": "zone-boundary point k = (0, 0.5, −0.5)", "conduction_bottom_at": "Γ", "least_direct_gap_eV": 5.9, "least_direct_gap_at": "Γ", "band_gap_with_spin_orbit_eV": 5.88}, "structure": {"cell": {"a": 8.131, "b": 8.265, "c": 9.445, "alpha": 104.06, "beta": 97.82, "gamma": 110.44}, "sites": [["C", "2i", 0.0176, 0.1366, 0.1969], ["C", "2i", 0.0776, 0.2214, 0.3676], ["C", "2i", 0.142, 0.6062, 0.8507], ["C", "2i", 0.1833, 0.9238, 0.8682], ["C", "2i", 0.2804, 0.2807, 0.424], ["C", "2i", 0.1836, 0.3219, 0.838], ["C", "2i", 0.2821, 0.7584, 0.4303], ["C", "2i", 0.4084, 0.7803, 0.8307], ["C", "2i", 0.4106, 0.6147, 0.8257], ["H", "2i", -0.0411, 0.6615, 0.5984], ["H", "2i", -0.0029, 0.8774, 0.5807], ["H", "2i", 0.05, 0.017, 0.1657], ["H", "2i", 0.0036, 0.5575, 0.8618], ["H", "2i", 0.0969, 0.2317, 0.1445], ["H", "2i", 0.0424, 0.2742, 0.8433], ["H", "2i", 0.1349, 0.696, 0.4059], ["H", "2i", 0.2189, 0.9911, 0.9894], ["H", "2i", 0.3248, 0.3356, 0.5463], ["H", "2i", 0.2657, 0.0156, 0.8156], ["H", "2i", 0.3189, 0.1656, 0.3894], ["H", "2i", 0.267, 0.3177, 0.9363], ["H", "2i", 0.2007, 0.2391, 0.7368], ["H", "2i", 0.3321, 0.8997, 0.501], ["H", "2i", 0.354, 0.3853, 0.3774], ["H", "2i", 0.3399, 0.6827, 0.4861], ["H", "2i", 0.4861, 0.4386, 0.1852], ["H", "2i", 0.5092, 0.902, 0.8223], ["O", "2i", 0.2598, 0.8467, 0.1846], ["O", "2i", 0.2761, 0.5542, 0.1721], ["O", "2i", 0.4563, 0.1643, 0.7052], ["N", "2i", 0.2396, 0.771, 0.8456], ["N", "2i", 0.2427, 0.5089, 0.8369], ["S", "2i", 0.3464, 0.7489, 0.2571]], "relaxed_in": "r²SCAN+rVV10", "starting_structure": "a measured one from the Crystallography Open Database"}, "ground_state": {"method": "r²SCAN+rVV10", "program": "dft", "energy_above_hull_meV_per_atom": 144, "band_gap_eV": 4.59, "magnetic_order": "none"}, "notes_on_the_results": {"notes": ["Spin–orbit coupling doesn't change the gap in r²SCAN on this structure, and so is taken not to change HSE06's.", "The remaining notes are on the crystal's structure and ground state.", "The crystal's relaxation moved far from the starting structure.", "Its volume ends 7% smaller and its cell's c ends 8% shorter than in the measured structure from which it began. The calculation leaves out thermal and zero-point expansion."]}, "run_times": {"this_property": ["HSE06 single point with band energies (66 atoms, 12 k-points, bands at 6 k-points): 26 s on 16 vCPUs (AMD EPYC).", "r²SCAN single point, 2 runs (66 atoms): 10 s (3×3×3 k-mesh) and 24 s (80 k-points) on 16 vCPUs (AMD EPYC).", "r²SCAN single point with band energies, 2 runs (66 atoms, 3×3×3 k-mesh): 14 s (bands at 29 k-points) and 29 s (bands at 96 k-points) on 16 vCPUs (AMD EPYC).", "r²SCAN+SOC single point with band energies (66 atoms, 3×3×3 k-mesh, with a search for the band edges over many further k-points): 25 s on 16 vCPUs (AMD EPYC).", "Together these used 34 vCPU-minutes.", "Of these, the runs added for a study of the band edges with spin–orbit coupling (methods run: r²SCAN, r²SCAN+SOC) used 27 vCPU-minutes.", "A calculation may also rest on runs that weren't added for it."]}}